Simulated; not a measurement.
{"formula": "TmIn3", "space_group": "Pm-3m", "property": "relaxed structure and ground state", "method": {"name": "vdW-DF-cx", "program": "VASP 6.6.1", "in_general": "The crystal is relaxed with density functional theory in VASP, a plane-wave PAW code, using vdW-DF-cx, a nonlocal van der Waals functional, with spin. DFT starts from a learned potential's guess (PET-MAD or PET-OMat) where that lies near the starting structure, and from the starting structure too where the guess goes far. A few collinear magnetic orders are tried wherever a moment survives, and the relaxation keeps the starting symmetry unless such an order lowers it. All this is at 0 K, for perfectly ordered crystals, without zero-point energy, spin–orbit coupling or a Hubbard U. VASP gives the energies, forces and stresses, and our own optimiser moves the atoms and the cell, with the stress corrected for the finite cutoff.", "caveats": ["Holding 4f in the core can leave false steps in formation energy against La and Lu, which keep it in the valence. We haven't measured them in vdW-DF-cx. A frozen 4f shell overstates the lanthanides' contraction. In our r²SCAN tests against measured cells, insulators' volumes were typically 2% too large with Pr or Nd and 1 to 2% too small with Dy to Tm, against 0.5% too large with Y, La or Lu.", "Our PAW files hold the 4f electrons of Tm in the core, as those of a trivalent ion, so its 4f moments and levels are left out unless a method treats that shell by name."]}, "notes": ["Tm is calculated as trivalent, with its 4f electrons held in the core, so their moment and levels are left out.", "Holding 4f in the core can leave false steps in formation energy against La and Lu, which keep it in the valence. We haven't measured them in vdW-DF-cx. A frozen 4f shell overstates the lanthanides' contraction. In our r²SCAN tests against measured cells, insulators' volumes were typically 2% too large with Pr or Nd and 1 to 2% too small with Dy to Tm, against 0.5% too large with Y, La or Lu."], "values": {"volume_Å3_per_atom": 23.45, "density_g_per_cm3": 9.09, "formation_energy_eV_per_atom": -0.419, "band_gap_eV": 0.0, "magnetic_order_without_4f_moments": "none"}, "structure": {"cell": {"a": 4.544}, "sites": [["Tm", "1a", 0, 0, 0], ["In", "3c", 0, 0.5, 0.5]], "relaxed_in": "vdW-DF-cx", "starting_structure": "a measured one from the Crystallography Open Database", "before_relaxation": {"space_group": "Pm-3m", "cell": {"a": 4.549}, "sites": [["Tm", "1a", 0, 0, 0], ["In", "3c", 0, 0.5, 0.5]]}}, "measured": ["Measured at an unlisted temperature: a = 4.549 Å (Yatsenko et al., Journal of the Less-Common Metals 90, 95, 1983; COD 1539395). The relaxed volume is 0.3% smaller."], "notes_on_the_results": {"notes": ["Relaxed TmIn₃: space group Pm-3m, 4 atoms in the primitive cell, 23.45 Å³ per atom, 9.09 g/cm³", "Neighbours: Tm has 12 In at 3.21 Å [cuboctahedron]. In has 4 Tm at 3.21 Å and 8 In at 3.21 Å [cuboctahedron].", "Formation energy: −0.419 eV per atom, from hcp Tm (space group P6_3/mmc) and tetragonal In (space group I4/mmm).", "Magnetism: no moments survive from a start with parallel spins. Tm's 4f moment is left out, since its 4f electrons are held in the core.", "Band gap (vdW-DF-cx): none, so it is a metal. The density of states at the Fermi level, averaged over about 0.1 eV, is 0.48 per eV per atom."]}, "run_times": {"this_calculation": ["VASP, vdW-DF-cx single point (4 atoms, 54 k-points, spin-polarised, light settings): 23 s on 16 vCPUs (AMD EPYC).", "The learned potential PET-OMat, finite-difference Hessian to precondition DFT's relaxation, 2 runs (4 atoms): 9 to 10 s each on 4 vCPUs (AMD EPYC).", "VASP, vdW-DF-cx relaxation, 2 runs (4 atoms, 3 steps): 49 s (256 k-points) and 1.8 min (1,372 k-points) on 16 vCPUs (AMD EPYC).", "VASP, vdW-DF-cx single point with band energies (4 atoms, 500 k-points, bands at 55 k-points): 62 s on 16 vCPUs (AMD EPYC).", "Together these used 66 vCPU-minutes."]}}